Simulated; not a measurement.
{"material": "amorphous SiO₂/largely crystalline HfO₂ with an oxide layer of 75% Al and 25% Sc", "family": "dipole layers between amorphous silica and largely crystalline hafnia", "design": {"dopant": "Sc", "codopant": "Al", "share": 75}, "added_cations_1e14_per_cm2": {"Al": 5.44, "Sc": 1.81}, "method": "Learned potentials made this structure. NEP89 quenched the two films, and PET-MAD relaxed them, and then, with every mass set to 25 u, melted the middle of the stack at 5000 K, held it at 3200 K for 4.5 ps, cooled it to 1400 K in 9 ps and then to 100 K, and relaxed it. r²SCAN at 500 eV (PAW, Γ point, dipole correction) then relaxed it for up to 12 steps, towards 0.12 eV/Å. Atoms tagged 0 stayed where the potentials put them, and those tagged 2 moved as one body. The undoped stacks' and crystalline oxides' values were calculated beforehand in the DFT code, with the same PAW files. A threshold shift is the vacuum step of a blank, which is the same stack with a layer of HfO₂, less this stack's.", "check_against_measurements": "This method missed its check: for six elements, differences between mean shifts were 0.32 V off, where 0.25 was allowed and predicting no change gives 0.44. That supports a large change's direction, and not its size. The other quantities are unchecked. Measured with Al alone, in other stacks: +40 mV for each 10¹⁴/cm² (Suarez-Segovia et al., IEEE Electron Device Letters), and +0.12 V for 0.56 nm of its oxide (Zheng et al., IEEE Transactions on Electron Devices, 2022). Measured with Sc alone, in other stacks: −0.05 V for a whole film of its oxide, with fixed charge taken out (Adachi et al., ECS Transactions 11(4), 157, 2007).", "limits": "There is no silicon channel, gate metal or fixed charge, and the layer was put at the interface by hand. The potentials have no explicit long-range electrostatics. PET-MAD's energies favour large dipoles more than r²SCAN's do, so it probably exaggerates differences between layers. The slab's free faces can set its gap. The melt's height is fixed by an assumed volume for each oxide, which the added thickness mostly repeats.", "note": "This is one small glass. Its step scatters from glass to glass by 0.6 to 1.2 V, depending on the layer, so only the mean of many is a prediction. A state's shares are as the DFT code divides it among the atoms, and another division would give other shares.", "zero_of_the_shifts": "The blank only adds HfO₂ to HfO₂, which should shift nothing, yet its vacuum step lies 0.26 ± 0.05 V from that of the stack with no layer, for an unknown cause. So the zero of these shifts is unsure by about that much, and those from the blank were mostly more negative than the measured ones.", "threshold_shift_of_all_cells_V": {"mean": 0.098, "standard_error": 0.076, "cells": 128, "mean_from_the_stack_with_no_layer": 0.363}, "r2SCAN": {"vacuum_step_hafnia_less_silica_eV": -2.763, "slab_gap_eV": 3.524, "highest_filled_state_shares": {"O": 0.96, "Si": 0.02, "Hf": 0.0, "Al": 0.01, "Sc": 0.01}, "lowest_empty_state_shares": {"O": 0.44, "Si": 0.0, "Hf": 0.54, "Al": 0.01, "Sc": 0.01}, "threshold_shift_V": 1.171, "largest_force_left_eV_per_angstrom": 0.097, "dopants": {"Al": {"effective_coordination_number": 3.98, "oxygen_bond_angstrom": 1.782, "share_of_its_oxygens_on_Si": 0.15, "share_of_its_oxygens_on_Hf": 0.8}, "Sc": {"effective_coordination_number": 4.25, "oxygen_bond_angstrom": 2.036, "share_of_its_oxygens_on_Si": 0.5, "share_of_its_oxygens_on_Hf": 0.6}}, "Si_O_Si_bridges": 43, "oxygens_on_one_Si": 10, "O_O_bonds": 0}, "structure_from_the_learned_potentials": {"cell_angstrom": [10.5, 10.5, 28.0], "elements": "O O O Si O Si O Si O O O Si Si O Si O Si O O Si O O O Si Si O O O Si Si O Si O Si O Si O Si O Si O O Si O Si O O O O Si O O O O O O O O O O Si O Si O Si O O O O O Si O O O O O Hf O Hf Hf Hf Hf O O O O Hf O O Hf O O Hf O O Hf O O Hf O O O Hf O O O O Hf O Hf Hf O O O Hf O Hf O Hf O Hf O O Hf O O O O O O O O O O Hf Hf O Hf O Hf O O Hf O O O O Al Sc Al O O Al O O Sc O O Al O O Al O Al", "tags": "00010110010111000001011011011100011010101001101101001010110000110101000111112111221121212222221222112111212122122211121211122221211211212212211211111111111111111111", "positions_angstrom": [[5.747, 2.725, 7.358], [1.735, 3.892, 5.389], [0.318, 4.396, 7.536], [6.175, 3.194, 8.837], [6.294, 5.914, 7.218], [4.934, 4.33, 11.293], [1.601, 3.805, 9.816], [0.259, 4.372, 5.908], [9.318, 0.576, 5.127], [5.645, 5.607, 11.948], [5.131, 6.697, 5.122], [9.582, 9.615, 10.354], [0.608, 4.875, 9.062], [7.986, 1.413, 14.082], [8.843, 1.992, 5.788], [10.344, 5.91, 5.505], [7.461, 5.685, 8.32], [9.013, 8.357, 5.767], [1.593, 8.544, 7.491], [6.865, 8.108, 10.118], [6.5, 4.325, 5.167], [5.559, 8.848, 9.541], [9.51, 9.522, 11.948], [5.953, 2.95, 5.769], [1.486, 7.971, 9.011], [6.668, 7.962, 11.764], [3.918, 0.04, 8.354], [9.779, 4.887, 10.008], [9.73, 4.943, 11.666], [4.173, 8.937, 8.722], [9.634, 3.344, 5.298], [9.035, 6.769, 5.969], [1.346, 0.962, 8.16], [1.93, 3.746, 11.43], [5.596, 2.983, 11.939], [6.416, 5.857, 5.588], [0.308, 8.685, 9.818], [2.049, 9.017, 6.009], [6.341, 1.83, 9.682], [10.226, 0.905, 8.19], [7.066, 6.592, 9.589], [4.352, 7.884, 7.461], [3.193, 3.701, 6.117], [1.281, 6.361, 9.005], [5.703, 6.992, 12.766], [0.735, 9.336, 5.151], [2.946, 8.367, 9.628], [4.274, 7.568, 13.156], [9.304, 1.963, 7.356], [5.75, 1.535, 11.157], [8.743, 6.346, 7.542], [9.842, 10.011, 7.464], [9.318, 6.428, 12.082], [4.4, 3.028, 5.204], [8.167, 8.981, 9.803], [3.531, 5.275, 6.598], [5.142, 4.155, 9.673], [3.37, 4.469, 11.627], [7.236, 1.981, 5.452], [2.794, 10.474, 6.116], [9.833, 9.723, 5.864], [7.792, 6.409, 5.014], [6.814, 0.418, 13.502], [6.848, 0.607, 11.909], [3.943, 6.858, 6.224], [9.76, 0.634, 9.729], [7.516, 4.09, 8.637], [6.651, 6.932, 14.082], [2.828, 7.73, 5.411], [3.059, 2.506, 7.239], [2.815, 0.906, 7.469], [4.33, 0.827, 11.333], [9.161, 8.372, 19.321], [8.997, 0.548, 18.914], [0.244, 9.894, 15.018], [9.196, 7.643, 14.858], [0.495, 5.669, 22.556], [8.776, 3.84, 12.355], [7.463, 1.952, 18.827], [0.282, 1.794, 18.812], [2.246, 8.333, 21.451], [7.493, 5.67, 22.556], [7.241, 3.901, 14.927], [7.382, 9.512, 14.054], [7.495, 6.922, 20.972], [3.425, 0.345, 17.572], [9.244, 8.333, 21.454], [0.492, 1.153, 16.897], [7.492, 4.198, 21.168], [5.741, 3.082, 21.458], [0.493, 9.448, 21.168], [9.242, 4.522, 22.983], [7.495, 0.417, 22.562], [7.492, 1.671, 20.98], [2.444, 1.509, 15.051], [0.494, 0.416, 22.562], [5.748, 9.77, 22.983], [2.244, 4.52, 22.986], [1.184, 2.986, 15.674], [6.177, 0.407, 18.796], [7.496, 9.45, 21.165], [3.39, 6.68, 17.072], [7.23, 6.135, 18.98], [5.738, 2.921, 19.437], [5.739, 1.714, 22.934], [7.521, 7.266, 17.424], [2.242, 6.962, 22.924], [0.336, 7.402, 18.676], [5.744, 6.965, 22.926], [3.992, 5.669, 22.554], [3.236, 0.972, 12.991], [3.99, 4.196, 21.166], [9.242, 9.768, 22.986], [9.245, 1.712, 22.934], [1.932, 10.248, 16.233], [8.553, 9.617, 16.631], [7.339, 8.068, 15.572], [2.241, 1.71, 22.937], [9.266, 0.679, 15.601], [5.741, 4.524, 22.98], [4.22, 1.755, 18.777], [5.361, 5.583, 18.903], [1.752, 7.549, 14.823], [2.242, 3.079, 21.461], [0.493, 6.921, 20.971], [3.994, 6.922, 20.97], [2.246, 9.767, 22.981], [2.283, 2.396, 19.167], [9.246, 6.963, 22.928], [6.083, 9.291, 16.657], [5.31, 2.302, 16.956], [0.494, 1.669, 20.979], [9.265, 3.047, 19.368], [2.241, 7.84, 19.356], [9.242, 3.081, 21.46], [4.139, 7.119, 18.791], [3.991, 1.67, 20.979], [5.746, 8.333, 21.452], [9.397, 5.81, 18.95], [3.996, 0.417, 22.561], [3.998, 9.449, 21.167], [0.312, 3.527, 17.507], [7.528, 9.382, 18.388], [0.494, 4.196, 21.169], [5.312, 0.753, 14.088], [0.832, 8.874, 17.261], [2.087, 4.631, 15.38], [9.386, 4.344, 18.077], [8.67, 8.027, 12.857], [6.801, 3.233, 16.412], [7.973, 1.874, 16.819], [5.916, 8.136, 19.288], [0.192, 8.087, 15.647], [2.445, 9.764, 12.894], [9.961, 2.678, 14.798], [4.951, 0.26, 16.098], [3.534, 9.482, 15.298], [7.598, 4.242, 17.781], [2.079, 6.227, 16.021], [0.773, 4.621, 12.153], [2.032, 2.3, 12.152], [8.43, 3.193, 13.901], [0.47, 6.505, 16.828], [3.006, 8.46, 13.901]]}, "structure_after_r2SCAN": {"cell_angstrom": [10.5, 10.5, 28.0], "elements": "O O O Si O Si O Si O O O Si Si O Si O Si O O Si O O O Si Si O O O Si Si O Si O Si O Si O Si O Si O O Si O Si O O O O Si O O O O O O O O O O Si O Si O Si O O O O O Si O O O O O Hf O Hf Hf Hf Hf O O O O Hf O O Hf O O Hf O O Hf O O Hf O O O Hf O O O O Hf O Hf Hf O O O Hf O Hf O Hf O Hf O O Hf O O O O O O O O O O Hf Hf O Hf O Hf O O Hf O O O O Al Sc Al O O Al O O Sc O O Al O O Al O Al", "tags": "00010110010111000001011011011100011010101001101101001010110000110101000111112111221121212222221222112111212122122211121211122221211211212212211211111111111111111111", "positions_angstrom": [[5.747, 2.725, 7.358], [1.735, 3.892, 5.389], [0.318, 4.396, 7.536], [6.17, 3.217, 8.821], [6.294, 5.914, 7.218], [4.971, 4.377, 11.292], [1.647, 3.848, 9.794], [0.259, 4.372, 5.908], [9.318, 0.576, 5.127], [5.7, 5.633, 11.977], [5.131, 6.697, 5.122], [9.633, 9.639, 10.35], [0.648, 4.907, 9.032], [8.108, 1.507, 14.034], [8.843, 1.992, 5.788], [10.344, 5.91, 5.505], [7.461, 5.685, 8.32], [9.013, 8.357, 5.767], [1.593, 8.544, 7.491], [6.9, 8.12, 10.101], [6.5, 4.325, 5.167], [5.601, 8.863, 9.515], [9.582, 9.594, 11.949], [5.953, 2.95, 5.769], [1.523, 7.986, 9.01], [6.718, 7.993, 11.751], [3.918, 0.04, 8.354], [9.818, 4.952, 9.97], [9.782, 5.015, 11.615], [4.2, 8.945, 8.711], [9.634, 3.344, 5.298], [9.035, 6.769, 5.969], [1.346, 0.962, 8.16], [1.973, 3.822, 11.399], [5.62, 3.016, 11.931], [6.416, 5.857, 5.588], [0.35, 8.698, 9.826], [2.049, 9.017, 6.009], [6.361, 1.857, 9.656], [10.226, 0.905, 8.19], [7.084, 6.598, 9.592], [4.352, 7.884, 7.461], [3.193, 3.701, 6.117], [1.335, 6.379, 8.985], [5.784, 7.032, 12.769], [0.735, 9.336, 5.151], [2.982, 8.374, 9.632], [4.366, 7.638, 13.156], [9.304, 1.963, 7.356], [5.8, 1.577, 11.132], [8.743, 6.346, 7.542], [9.842, 10.011, 7.464], [9.366, 6.492, 12.055], [4.4, 3.028, 5.204], [8.218, 8.979, 9.831], [3.531, 5.275, 6.598], [5.154, 4.186, 9.673], [3.413, 4.536, 11.63], [7.236, 1.981, 5.452], [2.794, 10.474, 6.116], [9.833, 9.723, 5.864], [7.792, 6.409, 5.014], [6.923, 0.522, 13.455], [6.94, 0.688, 11.867], [3.943, 6.858, 6.224], [9.776, 0.651, 9.73], [7.516, 4.09, 8.637], [6.742, 7.013, 14.086], [2.828, 7.73, 5.411], [3.059, 2.506, 7.239], [2.815, 0.906, 7.469], [4.398, 0.841, 11.309], [9.335, 8.598, 19.254], [9.183, 0.79, 18.828], [0.379, 10.06, 14.975], [9.309, 7.802, 14.831], [0.678, 5.919, 22.481], [8.828, 3.893, 12.261], [7.648, 2.185, 18.752], [0.46, 2.04, 18.721], [2.428, 8.584, 21.376], [7.676, 5.92, 22.481], [7.36, 4.04, 14.83], [7.434, 9.596, 13.991], [7.678, 7.172, 20.897], [3.565, 0.559, 17.518], [9.427, 8.583, 21.379], [0.66, 1.358, 16.824], [7.675, 4.448, 21.093], [5.924, 3.332, 21.383], [0.676, 9.699, 21.093], [9.425, 4.772, 22.908], [7.678, 0.668, 22.487], [7.675, 1.922, 20.905], [2.578, 1.652, 14.983], [0.677, 0.667, 22.487], [5.931, 10.021, 22.908], [2.427, 4.77, 22.911], [1.317, 3.15, 15.559], [6.354, 0.636, 18.709], [7.679, 9.701, 21.09], [3.53, 6.836, 17.032], [7.422, 6.339, 18.935], [5.922, 3.152, 19.362], [5.922, 1.964, 22.859], [7.703, 7.463, 17.389], [2.425, 7.212, 22.849], [0.505, 7.613, 18.622], [5.926, 7.215, 22.851], [4.175, 5.92, 22.479], [3.304, 1.076, 12.944], [4.173, 4.447, 21.091], [9.425, 10.019, 22.911], [9.428, 1.962, 22.859], [2.076, 10.419, 16.172], [8.659, 9.814, 16.546], [7.447, 8.206, 15.525], [2.424, 1.96, 22.862], [9.425, 0.854, 15.548], [5.924, 4.774, 22.905], [4.392, 2.001, 18.681], [5.54, 5.822, 18.853], [1.87, 7.698, 14.799], [2.424, 3.33, 21.386], [0.676, 7.172, 20.896], [4.177, 7.172, 20.896], [2.429, 10.018, 22.906], [2.46, 2.657, 19.095], [9.429, 7.213, 22.853], [6.199, 9.433, 16.631], [5.433, 2.514, 16.878], [0.676, 1.92, 20.904], [9.449, 3.294, 19.292], [2.421, 8.09, 19.288], [9.425, 3.332, 21.385], [4.323, 7.351, 18.713], [4.174, 1.921, 20.904], [5.929, 8.584, 21.377], [9.565, 6.011, 18.909], [4.179, 0.667, 22.486], [4.181, 9.7, 21.092], [0.452, 3.729, 17.391], [7.691, 9.602, 18.315], [0.677, 4.447, 21.094], [5.435, 0.882, 14.054], [0.944, 9.06, 17.21], [2.231, 4.792, 15.325], [9.558, 4.577, 17.981], [8.728, 8.1, 12.817], [6.93, 3.426, 16.332], [8.095, 2.062, 16.742], [6.09, 8.377, 19.23], [0.315, 8.251, 15.596], [2.514, 9.872, 12.896], [10.081, 2.836, 14.712], [5.092, 0.416, 16.054], [3.676, 9.618, 15.268], [7.769, 4.439, 17.698], [2.217, 6.38, 15.983], [0.823, 4.708, 12.121], [2.068, 2.374, 12.12], [8.532, 3.291, 13.825], [0.613, 6.67, 16.794], [3.126, 8.58, 13.871]]}, "run_times": ["melt and quench of 2 cells with the learned potential PET-MAD, 64 runs (164 atoms): 2,439 to 7,395 s each on 4 vCPUs (AMD EPYC, Intel Xeon).", "r²SCAN relaxation, 128 runs (164 atoms): 96 to 941 s each on 16 vCPUs (AMD EPYC, Intel Xeon).", "HSE06 single point, 4 runs (164 atoms): 360 to 808 s each on 16 vCPUs (AMD EPYC, Intel Xeon)."]}